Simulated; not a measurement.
{"formula": "Li2MgPaS4", "space_group": "I-4m2", "property": "band gap", "method": {"name": "HSE06, without phonons or spin–orbit coupling", "program": "dft", "known_error": "We have no test on such magnets, and in our tests on four magnetic dioxides of actinides HSE06 missed the measured gap by 0.3 eV on average."}, "notes": ["Whether the gap is direct is judged in the zone of the magnetic cell, which is twice as large as the crystal's primitive cell and folds its bands.", "HSE06 with spin–orbit coupling isn't set up here for magnets.", "Spin–orbit coupling, which is left out, splits a partly filled f shell, and may change this gap markedly.", "The remaining notes are on the crystal's structure and ground state.", "A partly filled 5f shell has several states in r²SCAN, and a calculation can end in one that is up to 0.1 eV per atom above the lowest, with another gap and another ranking of the magnetic orders.", "r²SCAN puts the filled 5f levels of protactinium too high and the empty ones too low, so the real gap may be much wider than r²SCAN's.", "r²SCAN can choose the wrong magnetic order, or give one to a crystal that really has none."], "caution": "The crystal's structure or ground state is in some doubt; see the notes after the results.", "values": {"band_gap_eV": 1.71, "gap_type": "direct", "least_direct_gap_eV": 1.71, "band_gap_with_spin_orbit_eV": null}, "structure": {"cell": {"a": 5.44, "c": 10.725}, "sites": [["Li", "2a", 0, 0, 0], ["Li", "2c", 0, 0.5, 0.25], ["Mg", "2b", 0, 0, 0.5], ["Pa", "2d", 0, 0.5, 0.75], ["S", "4e", 0, 0, 0.2591], ["S", "4f", 0, 0.5, 0.5003]], "relaxed_in": "r²SCAN", "starting_structure": "a calculated one, made by putting other elements into a structure from the Materials Project or the Crystallography Open Database and relaxing it with the learned potential PET-OMat"}, "ground_state": {"method": "r²SCAN", "program": "dft", "energy_above_hull_meV_per_atom": null, "band_gap_eV": 0.49, "magnetic_order": "antiferromagnetic"}, "notes_on_the_results": {"notes": ["HSE06 was started in more than one way, since it can stay in whichever state of an open shell it begins with.", "The run that is given began from the filling of the orbitals that the r²SCAN ground state began from, with a U on the d or f orbitals in its semilocal first stage alone.", "It ends 9.8 meV per atom below the state that HSE06 reaches from r²SCAN's moments alone, on the same structure.", "The remaining notes are on the crystal's structure and ground state.", "The ground state's moments on protactinium are the spins alone, without the orbital moments that spin–orbit coupling brings. The real moments on protactinium, and their order, may be quite different, or they may vanish.", "The f electrons can settle in several states here, and a plain start needn't reach the lowest. So after a first relaxation and search of the magnetic orders, the DFT code searched for it, on coarse settings and with no symmetry imposed. The r²SCAN structure and order were then found again, starting from that search's orbitals. A lower state may still exist, as in a larger cell. The crystal isn't compared with competing phases, since their orbitals weren't searched in that way. The ground state wasn't run with spin–orbit coupling, since such a run can't be started from chosen orbitals here."]}, "run_times": {"this_property": ["HSE06 single point with band energies, 4 runs (16 atoms, 36 k-points, bands at 3 k-points, spin-polarised): 2.5 to 6.3 min each on 16 vCPUs (Intel Xeon), summing to 19 min.", "PBEsol+U single point (16 atoms, 8 k-points, spin-polarised): 14 s on 4 vCPUs (Intel Xeon).", "PBEsol+U single point (16 atoms, 8 k-points, spin-polarised): 13 s on 16 vCPUs (Intel Xeon).", "PBEsol+U search for the lowest filling of the orbitals (16 atoms, 8 k-points, spin-polarised, light settings): 2.0 min on 4 vCPUs (Intel Xeon).", "Together these used 5.2 vCPU-hours."]}}